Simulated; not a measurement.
{"formula": "RbSO2F", "space_group": "P2_1/m", "property": "relaxed structure and formation energy", "method": {"name": "r²SCAN", "program": "dft", "known_error": "On oxides and halides in our tests, it missed measured formation enthalpies by 0.07 eV per atom and volumes by 1% on average. Its competing phases and elements may have used one too. Put on one zero, their energies agreed within 0.13 meV per atom in nine of ten, but about one magnetic run in fifty ended in another state."}, "notes": ["A learned potential took the relaxation's first steps, and DFT finished it. No distortion of lower symmetry was looked for, except any that an order of spins or orbitals brings, so the crystal may be unstable against one.", "The hull is built from a list of measured and predicted phases of these elements, in the same method. Most of those were relaxed by a learned potential and then loosely by DFT, which in a few left the potential's cell as it was.", "Our list of phases has no other structure of this formula, so none was compared.", "The gap in r²SCAN is typically 20 to 30% too narrow, by our tests."], "values": {"formation_energy_eV_per_atom": -1.915, "energy_above_hull_meV_per_atom": 53, "cohesive_energy_eV_per_atom": 3.97, "band_gap_eV": 4.63, "gap_is_direct": true, "least_direct_gap_eV": 4.63, "density_g_per_cm3": 2.92, "volume_Å3_per_atom": 19.17, "magnetic_order": "none", "dimensions_of_bonding": 3, "is_polar": false, "nearest_neighbours_Å": {"S–O": 1.47, "S–F": 1.78, "Rb–O": 2.95}, "neighbours": {"Rb": "6 O (2 at 2.95, 2 at 2.97 and 2 at 3.08 Å), 3 F (1 at 2.96 and 2 at 3.20 Å) and 6 S at 3.65 to 3.92 Å [1 more S at 4.16 Å]", "S": "2 O at 1.47 Å (111° apart), 1 F at 1.78 Å and 6 Rb at 3.65 to 3.92 Å", "O": "1 S at 1.47 Å and 3 Rb (1 at 2.95, 1 at 2.97 and 1 at 3.08 Å)", "F": "1 S at 1.78 Å and 3 Rb (1 at 2.96 and 2 at 3.20 Å)"}, "lowest_mixture_of_other_formulas": [{"formula": "RbSO3F", "space_group": "Pnma", "share_of_atoms": 0.8, "formation_energy_eV_per_atom": -1.982, "structure_is_from": "the Materials Project"}, {"formula": "RbF", "space_group": "Fm-3m", "share_of_atoms": 0.133, "formation_energy_eV_per_atom": -2.87, "structure_is_from": "the Materials Project"}, {"formula": "S", "share_of_atoms": 0.067}], "energy_above_that_mixture_meV_per_atom": 53}, "measured": ["Measured: volume 19.46 Å³/atom (diffraction).", "Measured: volume 19.16 Å³/atom (diffraction)."], "structure": {"cell": {"a": 4.78, "b": 5.918, "c": 7.058, "beta": 106.19}, "sites": [["Rb", "2e", 0.1623, 0.25, 0.2852], ["S", "2e", 0.3966, 0.25, 0.8243], ["O", "4f", 0.3308, 0.0447, 0.7026], ["F", "2e", 0.7831, 0.25, 0.8737]], "relaxed_in": "r²SCAN", "before_relaxation": {"source": "a calculated one from the Materials Project", "space_group": "P2_1/m", "cell": {"a": 4.886, "b": 6.03, "c": 7.4, "beta": 107.79}, "sites": [["Rb", "2e", 0.1568, 0.25, 0.2848], ["S", "2e", 0.399, 0.25, 0.8161], ["O", "4f", 0.3348, 0.047, 0.6983], ["F", "2e", 0.792, 0.25, 0.8767]]}}, "notes_on_the_results": {"notes": ["The formation energy is relative to bcc Rb, orthorhombic S₈, O₂ molecules and F₂ molecules.", "The relaxed crystal is itself among the listed phases, one from the Materials Project, and the Materials Project or the COD lists a sample in its space group.", "No moments survive from a start with parallel spins.", "The band gap is direct, at the zone-boundary point k = (0.5, 0, −0.5). The valence bands are as high at a point near k = (0.5, 0.2, −0.5), to within 0.01 eV. Here k is in the reciprocal axes of the conventional cell."]}, "run_times": {"relaxation_and_ground_state": ["r²SCAN single point, 2 runs (10 atoms): 9 s (48 k-points, spin-polarised) and 13 s (200 k-points) on 4 vCPUs (AMD EPYC).", "r²SCAN relaxation (10 atoms, 48 k-points, 7 steps): 18 s on 4 vCPUs (AMD EPYC).", "r²SCAN single point with band energies (10 atoms, 48 k-points, bands at 120 k-points): 6 s on 16 vCPUs (AMD EPYC).", "r²SCAN single point with band energies, 2 runs (10 atoms, 48 k-points): 8 s (bands at 15 k-points) and 11 s (bands at 37 k-points) on 4 vCPUs (AMD EPYC).", "Together these used 5.5 vCPU-minutes."]}}